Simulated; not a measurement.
{"formula": "Sr2CaWO6", "space_group": "P2_1/c", "property": "spin–orbit splittings at the band edges", "method": {"name": "r²SCAN with spin–orbit coupling", "program": "dft", "known_error": "In our tests on 11 semiconductors with no atom heavier than tellurium, r²SCAN's split-off energies were typically 5% under the measured ones (in Carrier and Wei, arXiv:cond-mat/0403409), while its gaps are usually too narrow, and its spin splittings have had only one test against measurement (Sakano et al., arXiv:1205.3005)."}, "notes": ["The bands, and so the gap, were made self-consistent with spin–orbit coupling, with no atom moved.", "The crystal has an inversion, which with time reversal keeps every level twofold, so no band's spins are split.", "Coordinates of k are in the reciprocal axes of the conventional cell.", "The remaining notes are on the crystal's structure and ground state.", "In a wide-gap oxide of Ti, V, Nb, Ta, Mo or W, the gap in r²SCAN is typically 0 to 15% below the measured edge of absorption, by our tests."], "structure": {"cell": {"a": 5.759, "b": 5.876, "c": 10.026, "beta": 125.21}, "sites": [["Sr", "4e", 0.2391, 0.0429, 0.7484], ["Ca", "2a", 0, 0, 0], ["W", "2d", 0.5, 0, 0.5], ["O", "4e", 0.1915, 0.187, 0.4603], ["O", "4e", 0.2695, 0.7322, 0.4524], ["O", "4e", 0.3555, 0.0275, 0.2732]], "relaxed_in": "r²SCAN", "starting_structure": "a measured one from the Crystallography Open Database"}, "values": {"r²SCAN_gap_without_the_coupling_eV": 3.59, "r²SCAN_gap_with_the_coupling_eV": 3.54, "valence_top_at": "near k = (0.02, 0.34, 0.2)", "conduction_bottom_at": "Γ", "valence_spin_splitting_meV": 0, "valence_spin_splitting_coefficient_α_eV_Å": 0, "conduction_spin_splitting_meV": 0, "conduction_spin_splitting_coefficient_α_eV_Å": 0}, "measured": ["Measured: band gap 3.51 eV (double perovskite, powder, optical gap quoted from earlier work).", "Measured: optical gap 3.6 eV (at room temperature, from the onset of optical absorption)."], "ground_state": {"method": "r²SCAN", "program": "dft", "energy_above_hull_meV_per_atom": 0, "magnetic_order": "none"}, "notes_on_the_results": {"notes": ["Without the coupling, neither edge is a threefold level that lies clear of the other bands, so no split-off energy is given."]}, "run_times": {"this_property": ["r²SCAN+SOC single point with band energies (20 atoms, 36 k-points, with a search for the band edges): 6.7 min on 16 vCPUs (AMD EPYC)."]}}